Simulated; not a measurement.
{"formula": "YbAuSb", "space_group": "P6_3mc", "property": "relaxed structure and formation energy", "method": {"name": "r²SCAN", "program": "dft", "known_error": "On compounds other than oxides and halides in our tests, it missed measured formation enthalpies by 0.06 eV per atom and volumes by 1.6% on average."}, "notes": ["The values with spin–orbit coupling rest on a further run, with no atom moved. All the others leave it out.", "The hull is built from a list of measured and predicted phases of these elements, in the same method. Most of those were relaxed by a learned potential and then loosely by DFT, which in a few left the potential's cell as it was.", "In our tests the cohesive energies of 22 transition metals missed by 0.4 eV per atom on average, and a compound carries its elements' errors in proportion.", "The states at the Fermi level are averaged over about 0.1 eV.", "The formation energy is relative to fcc Yb, fcc Au and rhombohedral Sb.", "A real form can lie above another if it is made at high pressure or temperature. DFT can also misrank two forms, as r²SCAN puts rutile above anatase, and hcp Co above bcc.", "r²SCAN binds trivalent Yb too weakly, by about 0.6 eV for each Yb atom beyond its usual error, and divalent YbCl₂ by 0.4, in our tests against measurement."], "caution": "Some of these results are doubtful; see the notes after them.", "values": {"formation_energy_eV_per_atom": -0.907, "energy_above_hull_meV_per_atom": 21, "cohesive_energy_eV_per_atom": 3.57, "band_gap_eV": 0.0, "states_at_fermi_level_per_eV_per_atom": 0.15, "unenhanced_sommerfeld_coefficient_mJ_per_K2_per_mol_of_atoms": 0.34, "density_g_per_cm3": 11.3, "volume_Å3_per_atom": 24.08, "magnetic_order": "none", "formation_energy_with_spin_orbit_eV_per_atom": -0.901, "band_gap_with_spin_orbit_eV": 0.0, "states_at_fermi_level_with_spin_orbit_per_eV_per_atom": 0.25, "dimensions_of_bonding": 3, "is_polar": true, "nearest_neighbours_Å": {"Au–Sb": 2.79, "Yb–Au": 3.05}, "neighbours": {"Yb": "6 Au (3 at 3.05 and 3 at 3.61 Å), 6 Sb (3 at 3.19 and 3 at 3.43 Å) and 2 Yb at 3.83 Å", "Au": "4 Sb (3 at 2.79 and 1 at 3.12 Å) and 6 Yb (3 at 3.05 and 3 at 3.61 Å)", "Sb": "4 Au (3 at 2.79 and 1 at 3.12 Å) and 6 Yb (3 at 3.19 and 3 at 3.43 Å)"}, "lowest_mixture_of_other_formulas": [{"formula": "Yb3Au2Sb3", "space_group": "P6_3/mmc", "share_of_atoms": 0.533, "formation_energy_eV_per_atom": -0.948, "structure_is_by_analogy": true}, {"formula": "Yb3Au3Sb4", "space_group": "I-43d", "share_of_atoms": 0.333, "formation_energy_eV_per_atom": -0.796, "structure_is_by_analogy": true}, {"formula": "YbAu3", "space_group": "Pmmn", "share_of_atoms": 0.133, "formation_energy_eV_per_atom": -0.677, "structure_is_from": "the Materials Project"}], "energy_above_that_mixture_meV_per_atom": -46}, "measured": ["Measured at an unlisted temperature: a = 4.637 Å and c = 7.729 Å (Flandorfer et al., Journal of Alloys and Compounds, 1997; COD 1510288). The relaxed volume is 0.4% larger. In the measured cell, the relaxed fractional coordinates put every atom within 0.10 Å of its measured place.", "Measured: volume 23.99 Å³/atom (diffraction).", "Measured: volume 22.87 Å³/atom (diffraction)."], "structure": {"cell": {"a": 4.67, "c": 7.652}, "sites": [["Yb", "2a", 0, 0, 0], ["Au", "2b", "1/3", "2/3", 0.1857], ["Sb", "2b", "1/3", "2/3", 0.7774]], "relaxed_in": "r²SCAN", "before_relaxation": {"source": "a measured one from the Crystallography Open Database", "space_group": "P6_3mc", "cell": {"a": 4.637, "c": 7.729}, "sites": [["Yb", "2a", 0, 0, 0], ["Au", "2b", "1/3", "2/3", 0.2038], ["Sb", "2b", "1/3", "2/3", 0.7767]]}}, "notes_on_the_results": {"notes": ["DFT reaches this structure both by itself and after a learned potential has taken the relaxation's first steps. No distortion of lower symmetry was looked for, except any that an order of spins or orbitals brings, so the crystal may be unstable against one.", "The crystal lies 21 meV per atom above another structure of this formula, one from OQMD in space group F-43m. That structure has a formation energy of −0.929 eV per atom and 25.4 Å³ per atom, and is listed with 3 atoms in its primitive cell. On its own mesh of k-points, that structure's gap is zero in r²SCAN.", "The relaxed crystal is itself among the listed phases, one from the Materials Project, and the Materials Project or the COD lists a sample in its space group.", "No lower state came from starting with parallel spins.", "It has no gap, as the valence and conduction bands overlap, by at least 0.37 eV. r²SCAN puts ytterbium's filled 4f states too high, which often closes a gap. In that functional the crystal's electrons nearly fill whole bands, so the real one may well be a semiconductor.", "With spin–orbit coupling it has no gap, as the valence and conduction bands overlap by at least 0.32 eV. Without it there is none, as they overlap by at least 0.37 eV. The two overlaps come from different k-points, so a change in them needn't all be the coupling's."]}, "run_times": {"relaxation_and_ground_state": ["r²SCAN single point, 6 runs (6 atoms): from 18 s (320 k-points, light settings) to 77 s (320 k-points, spin-polarised, light settings) on 4 vCPUs (AMD EPYC), summing to 4.0 min.", "r²SCAN relaxation, 3 runs (6 atoms): from 32 s (320 k-points, 2 steps) to 97 s (320 k-points, 8 steps) on 4 vCPUs (AMD EPYC), summing to 2.8 min.", "r²SCAN single point with band energies, 2 runs (6 atoms, 405 k-points): 26 s (bands at 8 k-points) and 55 s (bands at 138 k-points) on 4 vCPUs (AMD EPYC).", "r²SCAN single point with band energies (6 atoms, 405 k-points, bands at 425 k-points): 30 s on 16 vCPUs (AMD EPYC).", "r²SCAN single point with density of states (6 atoms, 144 k-points, 1,152-point k-mesh for the density of states): 28 s on 4 vCPUs (AMD EPYC).", "r²SCAN+SOC single point with density of states (6 atoms, 144 k-points, 1,152-point k-mesh for the density of states): 45 s on 16 vCPUs (AMD EPYC).", "r²SCAN+SOC single point with band energies (6 atoms, 144 k-points, bands at 10 k-points): 76 s on 4 vCPUs (AMD EPYC).", "Together these used 60 vCPU-minutes."]}}